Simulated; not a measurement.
{"formula": "Li2NiP2", "space_group": "P4/mbm", "property": "band gap", "method": {"name": "HSE06, without phonons or spin–orbit coupling", "program": "dft", "known_error": "In our tests HSE06 closed several narrow gaps, of up to 0.3 eV, and an optical one of 0.75 eV. A zero can also be false where the real crystal has a lower symmetry."}, "values": {"band_gap_eV": 0.0}, "structure": {"cell": {"a": 5.691, "c": 4.136}, "sites": [["Li", "4g", 0.1725, 0.6725, 0], ["Ni", "2b", 0, 0, 0.5], ["P", "4h", 0.3615, 0.8615, 0.5]], "relaxed_in": "r²SCAN", "starting_structure": "a calculated one from the Alexandria database"}, "ground_state": {"method": "r²SCAN", "program": "dft", "energy_above_hull_meV_per_atom": 10, "band_gap_eV": 0.0, "magnetic_order": "none"}, "notes_on_the_results": {"notes": ["The remaining notes are on the crystal's structure and ground state.", "The crystal lies 10 meV per atom above another structure of this formula, one from our own calculations in space group P2_1/c."]}, "run_times": {"this_property": ["HSE06 single point with band energies (10 atoms, 175 k-points, bands at 7 k-points): 16 s on 16 vCPUs (Intel Xeon)."]}}